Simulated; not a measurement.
{"material": "amorphous LaAlO₃", "defect": "interstitial B", "method": "These results are calculated by density functional theory, in the hybrid HSE06 unless a key names another functional. The film is modelled by 6 periodic cells, with no surface, which were chosen from 8 for a low energy and a wide gap. First the learned potential PET-MAD-S 1.6 quenched them from the melt at about 60 K/ps, with springs to keep hot anions from pairing. r²SCAN then aged each by keeping whichever of over 100 local disturbances lowered it, and r²SCAN+rVV10 relaxed it to zero stress. Plain r²SCAN then relaxed its atoms once more. Each site is a random hollow of a cell. The film only relaxes about the defect, and isn't melted or annealed with it, so an impurity that was there during growth may be bonded otherwise. The search can move the defect by a bond or more, and to another place at each charge. Our plane-wave PAW DFT code relaxed each charge at fixed volume and spin, first in r²SCAN (500 eV) from distorted starts and from the neighbouring charges' structures, and then in HSE06 (450 eV) from the best of those, at the k-point (¼, ¼, ¼), with Γ too for the band edges. Spin–orbit coupling and zero-point motion are left out. Charged cells have Kumagai and Oba's correction, and vertical levels that of Gake et al., both in our own code, with the film's dielectric constants from perturbation theory in r²SCAN, at Γ in one to three of its cells.", "known_error": "In our tests, mostly on vacancies, H and main-group guests in oxides and nitrides, a site's thermodynamic level in HSE06 moved by 0.05 eV in VASP at the same structures (root mean square), by 0.2 in a cell four times as large, and by 0.2 with 60% more starts, which moved a mean of six sites by 0.1. Most hardly moved, and a few by 1 eV or more. Those starts moved HSE06's vertical levels by 0.4 eV, and formation energies in both HSE06 and r²SCAN by 0.2, apart from two sites in Si₃N₄. Where we compared them, HSE06's gaps of such cells lay from about 1.5 eV under measured ones (SiO₂ and AlN) to about 1 over (Nb₂O₅), so whether a level near an edge is in a real film's gap isn't settled.", "check_against_measurements": "In HSE06, eleven vertical levels in amorphous oxides were 0.9 eV from measured absorption, photoemission and detrapping energies (root mean square), which misses our bar of 0.6, though an absorption also has the attraction that these leave out. The error in a change was 1.2 eV, against 2.1 for predicting none. HSE06's thermodynamic levels in two silicate glasses failed against redox potentials in melts: under 80% of pairs were in order, and changes were worse than predicting none. A melt compensates each charge and these cells don't, and the errors follow the defect's charge, by about 1 eV for each unit.", "warnings": [], "definitions": "A level is the Fermi level at which two relaxed charges are equal in energy, whatever barrier lies between them. A vertical level keeps the atoms of its first charge, and has no attraction between electron and hole. Each method's edges are its own highest filled and lowest empty levels of the same cell with nothing added. They can be tail states, and they and the film's own traps can lie on the miscoordinated atoms that a fast quench leaves. U is the level at which a charge gains an electron less that at which it loses one. It is given only at sites where every carrier is on or beside the defect, and the spin on the B changes in both steps with no bond between anions made or broken, so its mean needn't be the difference of the mean levels. A carrier counts as spread if under about half of it lies in a sphere of 15 atoms' volume. So small a cell can't hold a shallow, hydrogen-like state. A state with no unpaired electron is spin-restricted. Each method has its own state of each charge, which is the lowest that it found, except that one with a spread carrier has to be 0.7 eV lower to count, and one with a carrier trapped elsewhere 0.5 eV. Charges that weren't tried can be lower, as the film itself can trap further carriers. A bond is any contact within 0.45 Å of the covalent radii's sum that no third atom bridges at over 80°. Formation energies have the Fermi level at the method's own valence edge, and exchange atoms with α-rhombohedral B. They leave out what the glass itself gained, where undoing the defect shows a gain. If the B held all the change, its formal valence would be the charge.", "charges_tried": ["+3", "+2", "+1"], "sites": 6, "levels": [{"charges": "+3/+2", "above_valence_edge_in_hse06_ev": {"mean": 4.23, "standard_deviation": 0.28, "sites": 6}, "below_conduction_edge_in_hse06_ev": {"mean": 1.04, "standard_deviation": 0.27, "sites": 6}, "above_valence_edge_by_site_in_hse06_ev": [4.04, 4.56, 4.58, 3.96, 4.01, 4.22], "above_valence_edge_where_all_carriers_are_on_or_beside_the_defect_in_hse06_ev": {"mean": 4.16, "standard_deviation": 0.24, "sites": 5}, "above_valence_edge_in_r2scan_ev": {"mean": 3.4, "standard_deviation": 0.37, "sites": 6}, "notes_on_hse06": ["At 1 of the 6 sites a carrier lies mainly on the film's atoms beyond the defect's first neighbours at charge +2, in a trap that the film has anyway or that the defect made.", "At 1 of the 6 sites the spin changes on the atoms beside the B, and hardly on the B itself."]}, {"charges": "+2/+1", "above_valence_edge_in_hse06_ev": {"mean": 3.52, "standard_deviation": 0.2, "sites": 6}, "below_conduction_edge_in_hse06_ev": {"mean": 1.75, "standard_deviation": 0.2, "sites": 6}, "above_valence_edge_by_site_in_hse06_ev": [3.17, 3.65, 3.76, 3.42, 3.53, 3.59], "above_valence_edge_where_all_carriers_are_on_or_beside_the_defect_in_hse06_ev": {"mean": 3.47, "standard_deviation": 0.19, "sites": 5}, "above_valence_edge_in_r2scan_ev": {"mean": 2.73, "standard_deviation": 0.19, "sites": 6}, "notes_on_hse06": ["At 1 of the 6 sites a carrier lies mainly on the film's atoms beyond the defect's first neighbours at charge +2, in a trap that the film has anyway or that the defect made.", "At 1 of the 6 sites the spin changes on the atoms beside the B, and hardly on the B itself."]}, {"charges": "+3/+1", "above_valence_edge_in_hse06_ev": {"mean": 3.88, "standard_deviation": 0.23, "sites": 6}, "below_conduction_edge_in_hse06_ev": {"mean": 1.39, "standard_deviation": 0.22, "sites": 6}, "above_valence_edge_by_site_in_hse06_ev": [3.61, 4.11, 4.17, 3.69, 3.77, 3.9], "above_valence_edge_in_r2scan_ev": {"mean": 3.06, "standard_deviation": 0.24, "sites": 6}}], "vertical_levels": [{"from_charge": "+2", "to_charge": "+3", "above_valence_edge_in_hse06_ev": {"mean": 2.04, "standard_deviation": 0.19, "sites": 4}, "below_conduction_edge_in_hse06_ev": {"mean": 3.23, "standard_deviation": 0.18, "sites": 4}, "above_valence_edge_by_site_in_hse06_ev": [1.85, 2.3, null, 2.02, 2.0, null], "notes_on_hse06": ["At 2 of the 6 sites there is no value, as a carrier lay away from the defect, the orbital nearest the gap wasn't the defect's, the changed state wasn't found on it, or a calculation failed. The mean leaves such sites out."]}, {"from_charge": "+2", "to_charge": "+1", "above_valence_edge_in_hse06_ev": {"mean": 5.09, "sites": 1}, "below_conduction_edge_in_hse06_ev": {"mean": 0.28, "sites": 1}, "above_valence_edge_by_site_in_hse06_ev": [null, null, null, 5.09, null, null], "notes_on_hse06": ["At 5 of the 6 sites there is no value, as a carrier lay away from the defect, the orbital nearest the gap wasn't the defect's, the changed state wasn't found on it, or a calculation failed. The mean leaves such sites out."]}, {"from_charge": "+1", "to_charge": "+2", "above_valence_edge_in_hse06_ev": {"mean": 1.25, "standard_deviation": 0.79, "sites": 6}, "below_conduction_edge_in_hse06_ev": {"mean": 4.01, "standard_deviation": 0.84, "sites": 6}, "above_valence_edge_by_site_in_hse06_ev": [0.42, 1.31, 1.33, 0.27, 2.06, 2.15]}], "u_by_charge_in_hse06_ev": {"+2": {"mean": -0.74, "standard_deviation": 0.18, "sites": 4}}, "states_in_hse06": [{"charge": "+3", "sites_where_it_is_the_lowest_of_the_charges_tried_somewhere_in_the_gap": 6, "sites_by_unpaired_electrons": {"0": 6}, "bonds_of_the_added_B": {"O": {"mean_number": 3.2, "mean_length_angstrom": 1.4}, "La": {"mean_number": 0.2, "mean_length_angstrom": 2.71}}, "formation_energy_in_r2scan_ev": {"mean": -7.41, "standard_deviation": 1.2, "sites": 6}}, {"charge": "+2", "sites_by_where_its_carriers_lie": {"on or beside the defect": 5, "some trapped elsewhere in the film": 1}, "sites_where_it_is_the_lowest_of_the_charges_tried_somewhere_in_the_gap": 0, "sites_by_unpaired_electrons": {"1": 6}, "sites_by_element_with_most_spin": {"B": 4, "La": 1, "Al": 1}, "the_guests_spin_and_bonds_are_of": "the 5 of these sites with no carrier elsewhere", "spin_on_the_added_B_where_the_state_has_unpaired_electrons": {"mean": 0.35, "standard_deviation": 0.22, "sites": 5}, "bonds_of_the_added_B": {"O": {"mean_number": 3.0, "mean_length_angstrom": 1.42}}, "formation_energy_in_r2scan_ev": {"mean": -4.01, "standard_deviation": 0.97, "sites": 6}}, {"charge": "+1", "sites_by_where_its_carriers_lie": {"on or beside the defect": 6}, "sites_where_it_is_the_lowest_of_the_charges_tried_somewhere_in_the_gap": 6, "sites_by_unpaired_electrons": {"0": 6}, "bonds_of_the_added_B": {"O": {"mean_number": 2.3, "mean_length_angstrom": 1.41}, "La": {"mean_number": 0.5, "mean_length_angstrom": 2.87}, "Al": {"mean_number": 0.3, "mean_length_angstrom": 2.2}}, "formation_energy_in_r2scan_ev": {"mean": -1.28, "standard_deviation": 0.81, "sites": 6}}], "film": {"cells": 6, "atoms_in_a_cell": {"Al": 21, "La": 21, "O": 63}, "atoms_of_all_its_cells_by_number_of_bonds_in_r2scan": {"Al": {"4": 109, "5": 17}, "La": {"5": 3, "6": 33, "7": 62, "8": 23, "9": 5}, "O": {"3": 127, "4": 239, "5": 12}}, "density_in_r2scan_rvv10_g_per_cm3": 4.96, "static_dielectric_constant_in_r2scan": 16.1, "electronic_dielectric_constant_in_r2scan": 3.51, "gap_in_hse06_ev": 5.27, "gap_in_r2scan_ev": 4.18, "cells_found_to_trap_one_hole_stably_with_nothing_added_in_hse06": "6 of 6", "level_of_that_hole_above_valence_edge_in_hse06_ev": {"mean": 0.91, "standard_deviation": 0.12, "sites": 6}, "cells_found_to_trap_one_electron_stably_with_nothing_added_in_hse06": "6 of 6", "level_of_that_electron_above_valence_edge_in_hse06_ev": {"mean": 4.81, "standard_deviation": 0.15, "sites": 6}}, "run_times": ["a batch of r²SCAN relaxations in our DFT code, 146 runs (105 to 106 atoms): 17 to 801 s each on 16 vCPUs (AMD EPYC, Intel Xeon).", "a batch of r²SCAN single points in our DFT code, 6 runs (105 atoms): 11 to 14 s each on 16 vCPUs (AMD EPYC).", "a batch of HSE06 relaxations in our DFT code, 35 runs (105 to 106 atoms): 101 to 893 s each on 16 vCPUs (AMD EPYC, Intel Xeon).", "a batch of HSE06 single points in our DFT code, 12 runs (105 to 106 atoms): 31 to 404 s each on 16 vCPUs (AMD EPYC)."]}